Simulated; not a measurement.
{"step": "Ni(dmap)* → Ni* + dmap*", "abbreviations": {"dmap": "1-dimethylamino-2-propoxide, C5H12NO"}, "face": "Ni₂Al₃(10-11)", "about": "Part of a network of reactions for the thermal atomic layer deposition of Ni2Al3 on itself. The slab was cut from the crystal at rev-vdW-DF2's lattice (a = 4.023, c = 4.895 Å), and is 8.5 Å thick, with its lowest 56% of atoms held and Al outermost. In rev-vdW-DF2 it had the lowest surface energy of 27 endings of 9 low-index faces that aren't polar, each in its smallest cell, at chemical potentials midway between those of the film's equilibria with its two neighbouring solids. In rev-vdW-DF2's tests of this slab with Cl, CO and an adatom, a finer k-mesh than the energies' moved an energy of adsorption by up to 0.01 eV (0.9%), a wider cell (where the site was the same) by 0.01 eV (0.9%), and more held layers by 0.04 eV (2.9%), where the percentages are of those energies' mean size.", "method": "Plane-wave PAW DFT in our DFT code. rev-vdW-DF2 made the structures and vibrations, from starts that learned potentials proposed, and r²SCAN+rVV10, optB88-vdW and RPBE are single points on those structures. optB88-vdW is close kin to rev-vdW-DF2, so their agreement shows little, and RPBE has no dispersion, so it binds large fragments too weakly. A star marks what is adsorbed. Each fragment is alone in its cell on a clean face, where a film that grows is crowded and rough. Energies are electronic, with no zero-point energy unless they say so. The slab is Al60Ni30, with its lowest 50 atoms held, in a cell of 1.21 nm² by 27.5 Å, with a dipole correction. Its k-mesh is 2×2 shifted for structures and 3×3 for energies, which are extrapolated from a Gaussian smearing of 0.2 eV. Each energy had a search for lower electronic states. rev-vdW-DF2's also tested for a magnet, and the other methods have spin only where it found one. Wavenumbers are with the slab held still, so by the reduced mass the stretch of a bond to one of its atoms is too low, by up to about half where that atom is much the lighter. Reactants and products are each at their lowest found, and apart, from runs that aren't among those timed here. Atoms count as bonded within 1.22 times the sum of their covalent radii plus 0.1 Å, and hollows of different stacking aren't told apart.", "search": "The learned potential PET-MAD began 32 scans, and refined the lowest, which it also tried at 24 other places. Another learned potential climbed from 32 copies of the lowest tops. DFT tried 2 of the lowest paths, and a lower one may exist. Moves between sites and conformers are taken to be faster than the step. One calculator jumped between all these structures, which is the likely cause of any warning on its trajectory's energy.", "known_errors": ["Against 15 barriers of small molecules on Ru, Rh, Ir and NiAl, derived from measurements (three are those of functionals that match molecular beams, one of them RPBE), the mean absolute error was 0.41 eV (46% of the mean size) in rev-vdW-DF2, 0.50 (55%) in r²SCAN+rVV10, 0.35 (39%) in optB88-vdW and 0.16 (18%) in RPBE. On average rev-vdW-DF2 put the 7 from the gas 0.56 eV (77%) too low, the 5 splittings on the surface 0.29 eV (31%) too low and the 3 recombinations 0.28 eV (22%) too high. In rev-vdW-DF2, 29 differences between them of over 0.2 eV (0.87 on average) were 58% off, and 86% had the right sign. So rev-vdW-DF2 missed our pass mark (0.2 eV and 25%, with differences under 50% off and 85% right in sign). RPBE met it. Trends between faces are barely tested. No measured case had a halogen, a precursor or a large ligand, or was on Mo or a silicide.", "In all 26 whole reactions that were checked against tabulated enthalpies (of metal halides, carbonyls and RuO₄), all four methods put the way from the gaseous precursor to the film too far uphill, by a mean 1.6 to 1.9 eV a molecule (47% to 57% of the mean size). Their spread doesn't show this error, and how it's shared among the steps is unknown.", "A random 162 steps were searched again on PET-MAD alone, about three times as hard and from another seed. In rev-vdW-DF2 its top was over 0.1 eV lower (about 14% of a typical barrier) in 24, and that much higher in 11. Only 10 of the lower ones were converged saddles that lead to the products, and those were at most 0.5 eV lower.", "As a test of the program alone, VASP made r²SCAN+rVV10 single points on the same structures for 1099 steps of smaller fragments without spin. Its barriers differed from our DFT code's by a mean 0.004 eV (0.6% of their mean size), and by at most 0.03."], "outcome": "The top is a saddle that was converged on DFT's forces, with a negative curvature along its mode. DFT relaxations from its two sides gave the structures before and after it. Those could stop at 0.05 eV/Å, so either may be a shelf and no true minimum.", "top_above_the_reactants_eV": {"rev-vdW-DF2": 0.8, "r²SCAN+rVV10": 0.9, "optB88-vdW": 0.79, "RPBE": 0.94, "range": "0.15 eV, 17% of their mean size (0.11 eV without RPBE)"}, "reaction_energy_eV": {"rev-vdW-DF2": 0.2, "r²SCAN+rVV10": 0.34, "optB88-vdW": 0.18, "RPBE": 0.25, "range": "0.16 eV, 66% of their mean size (0.16 eV without RPBE)", "signs": "agree"}, "rates": {"about": "By transition-state theory, at kT/h over the highest in free energy of the top and the two sides, with no tunnelling, diffusion or count of equivalent paths. Where two fragments meet, a constant is per site, and is to be multiplied by both coverages. The adsorbate's atoms vibrate harmonically on a rigid slab, with imaginary modes and those under 50 cm⁻¹ raised to that, which understates the entropy of what is loosely bound.", "°C": [200, 300, 400], "forward": {"rev-vdW-DF2_zero_point_change_to_the_top_eV": -0.01, "rev-vdW-DF2_prefactor_over_the_top_at_300_°C_per_s": "2.5e+12", "log10_rate_constant_per_s": {"rev-vdW-DF2": [4.0, 5.5, 6.5], "r²SCAN+rVV10": [2.9, 4.6, 5.8], "optB88-vdW": [4.1, 5.5, 6.6], "RPBE": [2.4, 4.2, 5.4], "range": [1.7, 1.3, 1.2], "range_without_RPBE": [1.2, 0.9, 0.8]}}, "backward": {"rev-vdW-DF2_zero_point_change_to_the_top_eV": -0.02, "rev-vdW-DF2_prefactor_over_the_top_at_300_°C_per_s": "4.5e+12", "log10_rate_constant_per_s": {"rev-vdW-DF2": [6.4, 7.5, 8.3], "r²SCAN+rVV10": [6.9, 7.9, 8.6], "optB88-vdW": [6.3, 7.4, 8.2], "RPBE": [5.4, 6.7, 7.6], "range": [1.5, 1.2, 1.0], "range_without_RPBE": [0.6, 0.5, 0.4]}}}, "in_rev-vdW-DF2": {"apart": {"Ni(dmap)*": "Ni to 4 Al; O to 2 Al", "Ni*": "Ni to 4 Al", "dmap*": "O to 2 Al; N to 1 Al"}, "along_the_path": {"before": {"eV_against_the_top_on_the_structures_mesh": -0.25, "parting_Ni1–O8_Å": 2.04, "bonded": "Ni to 4 Al; O to 1 Al; N to 1 Al"}, "top": {"eV_against_the_top_on_the_structures_mesh": 0.0, "parting_Ni1–O8_Å": 2.66, "bonded": "Ni to 4 Al; O to 1 Al; N to 1 Al"}, "after": {"eV_against_the_top_on_the_structures_mesh": -0.14, "parting_Ni1–O8_Å": 3.12, "bonded": "Ni to 4 Al; O to 2 Al; N to 1 Al"}}, "at_the_top": {"bonds_to_the_slab_Å": {"Ni1–Al(s)": [2.29, 2.37, 2.39, 2.41], "O8–Al(s)": [1.82], "N12–Al(s)": [2.25]}, "own_bonds_Å": {"C2–C6": 1.52, "C6–O8": 1.41, "C6–C9": 1.55, "C9–N12": 1.49, "N12–C13": 1.49, "N12–C17": 1.48}, "bader_charge_e": -2.68, "bader_charges_e": {"Ni1": -1.7, "C2": 0.01, "C6": 0.54, "O8": -1.36, "C9": 0.28, "N12": -1.07, "C13": 0.27, "C17": 0.27}, "work_function_eV": {"clean": 3.87, "with_it": 2.98}, "largest_move_of_a_slab_atom_Å": 0.45, "wavenumbers_cm-1": "99i 60 71 103 114 152 155 170 184 203 225 251 284 306 330 342 414 433 454 498 640 812 853 900 938 979 994 1055 1073 1083 1111 1150 1161 1216 1263 1310 1321 1339 1352 1373 1401 1420 1428 1431 1434 1438 1445 1460 2765 2896 2900 2906 2919 2953 2970 2977 2985 3004 3013 3056", "structure_Å": "Ni1 0.00 0.00 1.41; C2 1.49 1.80 3.93; H3 2.17 2.00 4.77; H4 0.45 1.82 4.30; H5 1.70 0.78 3.56; C6 1.70 2.80 2.80; H7 2.77 2.76 2.49; O8 0.86 2.50 1.71; C9 1.41 4.27 3.22; H10 1.29 4.35 4.32; H11 2.25 4.91 2.92; N12 0.19 4.83 2.57; C13 -1.04 4.17 3.07; H14 -1.05 3.11 2.77; H15 -1.92 4.68 2.63; H16 -1.11 4.25 4.17; C17 0.11 6.26 2.98; H18 1.01 6.79 2.63; H19 0.04 6.33 4.08; H20 -0.78 6.72 2.53; Al(s) -1.59 1.01 -0.02; Al(s) 1.71 -0.95 0.05; Al(s) 1.08 1.71 0.09; Al(s) -0.92 -1.61 0.07; Al(s) 0.39 4.50 0.36"}}, "run_times": ["a search for a fragment's poses with the learned potential PET-MAD (110 atoms): 1,114 s on 16 vCPUs (Intel Xeon).", "a search for a step's saddles with the learned potential PET-MAD (110 atoms): 2,771 s on 16 vCPUs (Intel Xeon).", "rev-vdW-DF2 search for a saddle and its ends in our DFT code, with the learned potential PET-MAD choosing the steps (110 atoms): 1,454 s on 16 vCPUs (Intel Xeon).", "rev-vdW-DF2 relaxation of a slab in our DFT code (90 atoms): 31 s on 16 vCPUs (AMD EPYC).", "rev-vdW-DF2 single point on a slab in our DFT code, with a search for lower electronic states, 3 runs (90 to 110 atoms): 22 to 587 s each on 16 vCPUs (AMD EPYC, Intel Xeon).", "r²SCAN+rVV10 single point on a slab in our DFT code, with a search for lower electronic states, 2 runs (90 to 110 atoms): 167 to 209 s each on 16 vCPUs (AMD EPYC, Intel Xeon).", "optB88-vdW single point on a slab in our DFT code, with a search for lower electronic states, 2 runs (90 to 110 atoms): 72 to 123 s each on 16 vCPUs (AMD EPYC, Intel Xeon).", "RPBE single point on a slab in our DFT code, with a search for lower electronic states, 2 runs (90 to 110 atoms): 86 to 205 s each on 16 vCPUs (Intel Xeon).", "searches for saddles and their ends with a learned potential, and not DFT (110 atoms): 36 s on one shared H100.", "rev-vdW-DF2 force constants of an adsorbate by finite differences in our DFT code, 4 runs (110 atoms): 428 to 929 s each on 16 vCPUs (AMD EPYC, Intel Xeon)."]}